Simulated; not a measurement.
{"formula": "RhIr2Ga4", "space_group": "I4/mmm", "property": "Bader charges", "method": {"name": "r²SCAN, with Bader's analysis of the density", "program": "our DFT code", "known_error": "In our tests on over 100 crystals, our DFT code's and VASP's mean charges of an element differed by 0.01 e in the median, and by about 0.3 e at most, in perchlorates, where our DFT code's match a calculation with all the electrons."}, "notes": ["A Bader charge is not an oxidation state: in a salt it's usually smaller, and in an alloy it also counts how the atoms share the space.", "Our own script averages the atoms' charges, and gives any maximum of the density on a bond between two like atoms of a non-metal or metalloid to those atoms.", "Electrons between the atoms, as in an electride, count as an atom's unless the density has a maximum there.", "The values leave out spin–orbit coupling."], "structure": {"cell": {"a": 6.043, "c": 5.816}, "sites": [["Rh", "2a", 0, 0, 0], ["Ir", "4c", 0, 0.5, 0], ["Ga", "8f", 0.25, 0.25, 0.25]], "relaxed_in": "r²SCAN", "starting_structure": "a calculated one from the Alexandria database"}, "values": {"mean_charges_e": {"Rh": -0.7, "Ir": -1.06, "Ga": 0.71}, "mean_basin_volumes_Å3": {"Rh": 17.8, "Ir": 19.8, "Ga": 12.2}}, "ground_state": {"method": "r²SCAN", "program": "our DFT code", "energy_above_hull_meV_per_atom": 103, "magnetic_order": "none"}, "run_times": {"this_property": ["Our DFT code, r²SCAN single point with Bader charges (7 atoms, 768 k-points): 24 s on 4 vCPUs (Intel Xeon)."]}}